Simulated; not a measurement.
{"material": "amorphous Ta₆₆Ge₂₃Ti₁₁ oxide", "family": "optical oxide films and glasses", "design": {"base": "Ta", "second": "Ge", "second_percent": 23, "third": "Ti", "third_percent": 11, "fourth": null, "fourth_percent": 0}, "nominal_atomic_percent": {"Ge": 6.91, "O": 69.97, "Ta": 19.82, "Ti": 3.3}, "method": "One cell of this glass, which learned potentials quenched from the melt and DFT then relaxed. One cell's values scatter about the glass's. Springs kept the hot anions from pairing. So fast a quench leaves more disorder than a real glass has, and the composition may really crystallise or unmix. VASP then calculated the cells in r²SCAN+rVV10 at one k-point, without spin. A cell counts as relaxed if no force is over 0.15 eV/Å. A learned potential proposes how the ions follow a strain or a field, and directions in which it slides are pinned. That can leave one cell's modulus a fifth too high. The moduli are Voigt's averages, an upper bound. Neighbours are counted within 1.32 times the cation's usual distance to its three nearest anions, and their means are over the cations. The mean bond length averages each kind of bond's median. The formation energy is from the elements' crystals and molecules, whose runs had their own cutoff and k-meshes, with no correction. The electrons' responses are plain r²SCAN's. The spectrum is of independent electrons on a finer mesh, with the empty bands raised by HSE06's shift. Tauc's line is fitted where α is 30,000 to 200,000 per cm, and no gap is given where it ends well below the cells' lowest transitions. The index is at 633 nm, from ε∞ in a finite field, with that spectrum's dispersion.", "check_against_measurements": {"summary": "Against measurements on dense films and bulk glasses of oxides and oxynitrides, this method's mean error, and its root-mean-square error in a change, were: density 1% low and 5% (45 cases); Young's modulus 18% low and 21% (29 cases); index 1% high and 3% (34 cases); dielectric constant κ 3% low and 37% (76 cases); Tauc gap 13% low and 23% (31 cases, and 1 with no value). Over amorphous materials of all sorts, they were 1% high and 2% for 50 bond lengths, and 1% high and 13% for 53 coordination numbers. No formation energy or thermal conductivity was compared.", "properties": {"density": {"bar": "met", "least_change_taken_as_resolved": "12%"}, "Young's modulus": {"bar": "missed, with an error in a change of 21% (23% among films), against a bar of 11% and 64% for predicting no change", "least_change_taken_as_resolved": "26%"}, "refractive index": {"bar": "missed, with an error in a change of 4.1% among films, against a bar of 3.5% and 19% for predicting no change", "least_change_taken_as_resolved": "7%"}, "dielectric constant κ": {"bar": "missed, with an error in a change of 37% (45% among films), against a bar of 15% and 90% for predicting no change", "least_change_taken_as_resolved": "57%"}, "Tauc gap": {"bar": "missed, with an error in a change of 23%, against a bar of 9% and 39% for predicting no change", "least_change_taken_as_resolved": "26%"}, "mean bond length": {"bar": "missed, with an error in a change of 2.7% among films, against a bar of 2% and 22% for predicting no change", "least_change_taken_as_resolved": "4%"}, "mean coordination number": {"bar": "missed, with an error in a change of 13% (15% among films), against a bar of 10% and 69% for predicting no change", "least_change_taken_as_resolved": "17%"}}}, "atoms_in_the_cell": {"Ge": 7, "O": 70, "Ta": 20, "Ti": 3}, "density_g_per_cm3": 6.768, "youngs_modulus_gpa": 88.379, "mean_coordination": 5.433, "mean_bond_length_angstrom": 1.93, "formation_energy_ev_per_atom": -2.772, "static_dielectric_constant": 16.417, "refractive_index": 2.075, "tauc_gap_ev": 4.319, "bulk_modulus_gpa": 72.202, "shear_modulus_gpa": 34.097, "electronic_dielectric_constant": 4.139, "hse06_gap_between_levels_at_gamma_ev": 4.511, "failures": [], "structure_from_the_learned_potential": {"cubic_cell_side_angstrom": 11.079, "positions_angstrom": {"Ge": [[4.669, 5.481, 0.851], [10.46, 1.136, 0.513], [0.424, 7.656, 2.431], [4.835, 7.533, 9.465], [1.815, 8.15, 9.098], [0.636, 9.695, 0.146], [3.045, 3.945, 2.86]], "O": [[8.168, 10.031, 9.62], [0.592, 7.666, 5.644], [5.902, 8.255, 0.954], [6.604, 5.984, 7.356], [1.727, 10.634, 10.223], [9.059, 1.863, 1.179], [2.576, 1.703, 5.065], [4.356, 2.84, 3.296], [7.252, 2.845, 6.377], [8.112, 3.166, 9.077], [2.173, 1.968, 8.053], [8.608, 4.955, 11.067], [1.261, 4.942, 6.611], [1.955, 6.548, 8.502], [8.746, 7.886, 0.642], [10.179, 10.504, 0.242], [7.847, 8.907, 7.392], [4.011, 4.6, 7.405], [8.936, 4.356, 5.467], [5.571, 3.712, 9.593], [2.995, 5.165, 4.094], [0.52, 1.02, 1.828], [10.262, 10.962, 8.685], [0.055, 1.901, 10.181], [7.227, 10.441, 1.202], [2.585, 10.057, 5.679], [1.546, 3.114, 2.983], [0.978, 9.166, 1.769], [1.88, 7.321, 3.394], [3.553, 10.382, 0.916], [4.878, 0.452, 5.516], [10.868, 3.384, 8.003], [7.24, 2.506, 3.435], [9.59, 1.56, 7.05], [10.994, 6.408, 1.318], [5.479, 10.2, 10.477], [5.65, 4.576, 5.192], [1.162, 9.093, 7.833], [10.015, 7.73, 3.409], [5.459, 7.092, 4.863], [8.671, 0.212, 3.355], [0.99, 0.382, 6.842], [9.132, 5.335, 7.801], [3.676, 10.661, 8.139], [6.955, 0.641, 8.179], [6.687, 2.182, 0.634], [3.942, 1.599, 10.048], [7.879, 5.484, 3.503], [2.726, 0.329, 3.046], [11.056, 5.391, 4.179], [3.18, 6.962, 5.666], [0.248, 10.67, 4.364], [4.24, 6.2, 10.411], [6.579, 7.757, 9.561], [4.446, 9.092, 3.163], [6.241, 4.827, 0.837], [0.586, 8.145, 10.361], [2.466, 4.003, 9.548], [3.343, 4.377, 1.205], [4.51, 6.501, 2.265], [4.592, 1.969, 7.331], [10.559, 1.975, 4.476], [9.918, 10.028, 6.264], [8.851, 7.068, 5.939], [9.169, 7.324, 9.296], [3.403, 8.621, 9.804], [7.764, 0.22, 5.88], [11.049, 5.384, 9.864], [5.613, 0.44, 2.689], [4.542, 7.382, 7.775]], "Ta": [[5.225, 9.908, 1.545], [7.456, 8.989, 10.957], [2.997, 0.673, 6.733], [3.728, 10.826, 10.07], [9.743, 6.359, 10.914], [0.807, 9.535, 6.034], [4.202, 1.06, 3.827], [1.503, 6.04, 5.155], [9.54, 0.424, 4.928], [4.879, 5.998, 6.485], [1.153, 4.844, 8.582], [4.026, 3.111, 8.787], [0.185, 1.442, 8.298], [9.368, 6.228, 4.39], [8.111, 7.052, 7.754], [8.559, 10.621, 7.807], [1.085, 1.364, 3.567], [8.905, 3.526, 7.472], [7.262, 3.96, 4.571], [3.984, 7.391, 3.783]], "Ti": [[6.345, 1.235, 6.647], [7.545, 1.208, 1.985], [7.076, 3.643, 10.752]]}}, "structure_relaxed_by_dft": {"cubic_cell_side_angstrom": 10.977, "positions_angstrom": {"Ge": [[4.875, 5.628, 1.019], [10.082, 1.099, 0.322], [0.503, 7.488, 2.448], [4.87, 7.809, 9.573], [1.651, 7.928, 8.909], [0.442, 9.503, 0.17], [3.156, 3.584, 2.689]], "O": [[7.892, 9.972, 9.437], [0.655, 7.478, 5.514], [6.343, 8.155, 1.071], [6.607, 5.91, 7.203], [1.61, 10.596, 10.399], [8.689, 2.008, 0.791], [2.495, 1.491, 4.801], [4.311, 2.314, 3.102], [7.043, 2.96, 6.367], [8.038, 2.99, 9.102], [1.997, 2.171, 7.824], [8.768, 4.835, 0.062], [1.32, 4.71, 6.471], [1.992, 6.384, 8.254], [9.126, 7.795, 0.856], [9.85, 10.287, 0.106], [7.586, 8.817, 7.266], [4.006, 4.657, 7.459], [8.818, 4.462, 5.587], [5.655, 3.724, 9.599], [2.797, 4.623, 4.034], [0.079, 0.879, 1.743], [10.016, 10.887, 8.529], [0.01, 1.834, 10.004], [7.255, 10.485, 0.909], [2.501, 9.824, 5.551], [1.631, 2.806, 2.456], [0.951, 9.019, 1.747], [2.019, 7.157, 3.335], [4.015, 10.883, 0.911], [4.694, 0.331, 5.451], [10.668, 3.398, 7.904], [7.204, 2.738, 3.434], [9.395, 1.61, 6.873], [0.159, 6.157, 1.364], [5.164, 9.515, 10.254], [5.433, 4.777, 5.071], [0.895, 8.952, 7.762], [10.018, 7.688, 3.43], [5.433, 7.473, 5.064], [8.604, 0.398, 3.214], [0.945, 0.322, 6.758], [8.922, 5.316, 8.096], [3.47, 10.63, 8.051], [6.689, 0.662, 7.995], [6.323, 2.308, 0.86], [3.919, 1.512, 9.802], [7.772, 5.707, 3.696], [2.416, 0.021, 2.855], [10.906, 5.272, 4.099], [3.194, 6.749, 5.529], [0.131, 10.515, 4.28], [4.274, 6.549, 10.655], [6.692, 7.516, 9.543], [4.427, 9.326, 3.086], [6.451, 4.977, 0.849], [0.492, 7.957, 10.262], [2.61, 3.971, 9.612], [3.66, 4.381, 1.246], [4.688, 6.544, 2.543], [4.438, 2.037, 7.152], [10.526, 1.988, 4.433], [9.698, 9.943, 6.157], [9.008, 7.079, 6.183], [9.056, 7.476, 9.45], [3.085, 8.587, 9.675], [7.579, 0.282, 5.71], [0.142, 5.306, 9.662], [5.859, 0.293, 2.806], [4.596, 7.464, 7.869]], "Ta": [[5.54, 9.846, 1.405], [7.83, 8.705, 10.813], [2.9, 0.74, 6.611], [3.482, 10.662, 10.014], [9.92, 6.22, 10.847], [0.707, 9.337, 5.9], [4.03, 0.519, 3.635], [1.572, 5.729, 4.959], [9.42, 0.491, 4.856], [4.812, 6.104, 6.554], [1.314, 4.6, 8.419], [4.128, 3.129, 8.783], [0.065, 1.453, 8.099], [9.351, 6.287, 4.549], [7.98, 7.035, 7.86], [8.318, 10.52, 7.654], [0.985, 1.245, 3.33], [8.715, 3.56, 7.491], [7.109, 4.134, 4.647], [4.041, 7.624, 3.877]], "Ti": [[6.153, 1.27, 6.458], [7.336, 1.377, 2.066], [7.173, 3.564, 10.821]]}}, "run_times": ["melt and quench on the learned potential PET-MAD-S 1.6 (with VASP's single points, to correct its pressure), 6 runs (100 to 103 atoms): 5,986 to 12,760 s each on 4 vCPUs (AMD EPYC, Intel Xeon).", "r²SCAN+rVV10 relaxation in VASP, 6 runs (100 to 103 atoms): 808 to 4,603 s each on 16 vCPUs (AMD EPYC, Intel Xeon).", "r²SCAN response to a field in VASP, 4 runs (100 to 103 atoms): 1,434 to 4,194 s each on 16 vCPUs (AMD EPYC, Intel Xeon).", "r²SCAN+rVV10 force constants in VASP, 4 runs (100 to 103 atoms): 1,056 to 1,760 s each on 16 vCPUs (AMD EPYC, Intel Xeon).", "r²SCAN+rVV10 elastic constants in VASP, 6 runs (100 to 103 atoms): 1,751 to 3,271 s each on 16 vCPUs (AMD EPYC, Intel Xeon).", "HSE06 levels in VASP, 4 runs (100 to 103 atoms): 310 to 431 s each on 16 vCPUs (AMD EPYC).", "r²SCAN optical spectrum in VASP, 4 runs (100 to 103 atoms): 807 to 1,716 s each on 16 vCPUs (AMD EPYC, Intel Xeon)."]}